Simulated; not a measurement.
{"formula": "LaCu9Al2", "space_group": "I4_1/amd", "property": "electric field gradients and quadrupole couplings", "method": {"name": "r²SCAN", "program": "dft", "known_error": "In our tests on 74 crystals, 83 quadrupole couplings of various elements lay typically 10% from the measured ones, and within 25% four times in five, though small ones can be far off."}, "notes": ["The gradients are for atoms at rest. Vzz is the tensor's principal value of largest size. A coupling is the size of eQVzz/h, for the isotope's tabulated quadrupole moment Q (Stone, IAEA, INDC(NDS)-0833, 2021). A site's number counts its element's sites in the structure's order."], "caution": "Some of these results are doubtful; see the notes after them.", "structure": {"origin_choice": 2, "cell": {"a": 10.116, "c": 6.624}, "sites": [["La", "4a", 0, 0.75, 0.125], ["Cu", "4b", 0, 0.25, 0.375], ["Cu", "32i", 0.1241, 0.041, 0.1855], ["Al", "8d", 0, 0, 0.5]], "relaxed_in": "r²SCAN", "starting_structure": "a calculated one from the Alexandria database"}, "values": {"sites": {"La": {"Vzz_1e21_V_per_m2": 1.01, "asymmetry": 0.0, "isotope": "139La", "quadrupole_coupling_size_MHz": 5.05, "highest_NQR_line_MHz": 1.08}, "Cu1": {"Vzz_1e21_V_per_m2": 0.63, "asymmetry": 0.0, "Vzz_axis": "along c", "isotope": "63Cu", "quadrupole_coupling_size_MHz": 3.34, "highest_NQR_line_MHz": 1.67}, "Cu2": {"Vzz_1e21_V_per_m2": 1.18, "asymmetry": 0.81, "Vzz_axis": "at 87° to its shortest bond (to Al)", "isotope": "63Cu", "quadrupole_coupling_size_MHz": 6.3, "highest_NQR_line_MHz": 3.48}, "Al": {"Vzz_1e21_V_per_m2": 1.35, "asymmetry": 0.86, "isotope": "27Al", "quadrupole_coupling_size_MHz": 4.77, "highest_NQR_line_MHz": 1.29}}}, "ground_state": {"method": "r²SCAN", "program": "dft", "energy_above_hull_meV_per_atom": 33, "magnetic_order": "none"}, "notes_on_the_results": {"notes": ["At Cu1, a coarser mesh of k-points changes the gradient by 5%.", "At Cu2, a coarser mesh of k-points changes the gradient by 6%.", "By Löwdin's projections, Cu1's d orbitals hold 9.74 electrons, and dxy + dx²−y² − (dxz + dyz)/2 − dz² is −0.03, with z along the axis of Vzz; Cu2's d orbitals hold 9.75 electrons, and dxy + dx²−y² − (dxz + dyz)/2 − dz² is 0.00, with z along the axis of Vzz. These counts move charge from anions to cations, so they compare only between sites with like neighbours, and to about 0.03 electron. A positive imbalance makes Vzz more positive, but uneven p orbitals, which aren't counted, often outweigh it.", "At La and Al, a coarser mesh of k-points may change the gradient by up to a quarter, or by 0.04 × 10²¹ V/m² where it is small.", "Where the asymmetry is near 1, Vzz's sign and axis say little."]}, "run_times": {"this_property": ["r²SCAN single point with electric field gradients, 2 runs (24 atoms): 22 s (256 k-points) and 38 s (640 k-points) on 16 vCPUs (Intel Xeon).", "r²SCAN single point (24 atoms, 256 k-points): 56 s on 16 vCPUs (Intel Xeon).", "Together these used 31 vCPU-minutes."]}}